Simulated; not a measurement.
{"series": "Ions by the loss of Et from InHₙEt, in the gas", "what_changes": "the number of H ligands, n", "about": "These values are gathered from the members' own records, and the series may have further members that aren't given here. A pair of members is compared in the methods that have both. The methods disagree on it if two put it in opposite orders, each by more than any stated margin, and it's otherwise too close to tell if one is within that margin. Signs are counted likewise. A percentage is null where the mean size is within the margin. Agreement between methods doesn't show that they're right.", "quantities": [{"quantity": "the threshold at 0 K of dissociative attachment, with the electron on what is lost, in eV", "methods_and_checks": ["A threshold is the least energy that an electron has to bring for the parts at rest, with no barrier or resonance calculated, and a negative one means that the step gives out energy. Single points in PySCF, in a triple-zeta basis with diffuse functions (quadruple zeta for CCSD(T)), on ωB97X-D3(BJ) structures, with a shared spin–orbit shift and, unless the value is vertical, zero-point energy. A member may never have been made. Each ion has the lowest form that any start reached. Other isomers weren't searched for, and may lie lower. Thresholds of attachment aren't checked against measurements."], "members": [{"member": "e⁻ + InEt → In + C2H5⁻", "ωB97M-V": 2.17, "PBE0-D3(BJ)": 2.24, "r²SCAN-D4": 2.16, "B2GP-PLYP-D3(BJ)": 2.28, "CCSD(T)": 2.18}, {"member": "e⁻ + InHEt → InH + C2H5⁻", "ωB97M-V": 1.17, "PBE0-D3(BJ)": 1.31, "r²SCAN-D4": 1.32, "B2GP-PLYP-D3(BJ)": 1.21, "CCSD(T)": 1.1}, {"member": "e⁻ + InH2Et → InH2 + C2H5⁻", "ωB97M-V": 2.75, "PBE0-D3(BJ)": 2.77, "r²SCAN-D4": 2.64, "B2GP-PLYP-D3(BJ)": 2.82, "CCSD(T)": 2.75}], "agreement": {"margin": 0.05, "all methods": {"on_each_member's_sign": {"agree": 3, "disagree": 0}, "on_each_pair's_order": {"agree": 3, "disagree": 0}}, "PBE0-D3(BJ) against ωB97M-V": {"on_each_member's_sign": {"agree": 3, "disagree": 0}, "on_each_pair's_order": {"agree": 3, "disagree": 0}, "mean_difference": 0.0767, "mean_absolute_difference_as_percent_of_the_mean_size": 3.8, "mean_absolute_difference_in_changes_between_members_as_percent_of_their_mean_size": 7.6}, "r²SCAN-D4 against ωB97M-V": {"on_each_member's_sign": {"agree": 3, "disagree": 0}, "on_each_pair's_order": {"agree": 3, "disagree": 0}, "mean_difference": 0.01, "mean_absolute_difference_as_percent_of_the_mean_size": 4.4, "mean_absolute_difference_in_changes_between_members_as_percent_of_their_mean_size": 16.5}, "B2GP-PLYP-D3(BJ) against ωB97M-V": {"on_each_member's_sign": {"agree": 3, "disagree": 0}, "on_each_pair's_order": {"agree": 3, "disagree": 0}, "mean_difference": 0.0733, "mean_absolute_difference_as_percent_of_the_mean_size": 3.6, "mean_absolute_difference_in_changes_between_members_as_percent_of_their_mean_size": 4.4}, "CCSD(T) against ωB97M-V": {"on_each_member's_sign": {"agree": 3, "disagree": 0}, "on_each_pair's_order": {"agree": 3, "disagree": 0}, "mean_difference": -0.02, "mean_absolute_difference_as_percent_of_the_mean_size": 1.3, "mean_absolute_difference_in_changes_between_members_as_percent_of_their_mean_size": 5.1}}}, {"quantity": "the threshold at 0 K of dissociative ionisation, in eV", "methods_and_checks": ["A threshold is the least energy that an electron has to bring for the parts at rest, with no barrier or resonance calculated, and a negative one means that the step gives out energy. Single points in PySCF, in a triple-zeta basis with diffuse functions (quadruple zeta for CCSD(T)), on ωB97X-D3(BJ) structures, with a shared spin–orbit shift and, unless the value is vertical, zero-point energy. A member may never have been made. Each ion has the lowest form that any start reached. Other isomers weren't searched for, and may lie lower. The check that follows covers only the members that are marked as within it. On 16 measured thresholds of dissociative ionisation (of halomethanes, three hydrides and three carbonyls), ωB97M-V is off by a mean of 0.25 eV (2.1%), which passes the limit of 3% that was set beforehand, as do its trends."], "members": [{"member": "e⁻ + InEt → In⁺ + C2H5 + 2 e⁻", "ωB97M-V": 7.69, "PBE0-D3(BJ)": 7.67, "r²SCAN-D4": 7.63, "B2GP-PLYP-D3(BJ)": 7.67, "CCSD(T)": 7.71}, {"member": "e⁻ + InHEt → InH⁺ + C2H5 + 2 e⁻", "ωB97M-V": 8.94, "PBE0-D3(BJ)": 8.84, "r²SCAN-D4": 8.76, "B2GP-PLYP-D3(BJ)": 8.82, "CCSD(T)": 8.91}, {"member": "e⁻ + InH2Et → InH2⁺ + C2H5 + 2 e⁻", "ωB97M-V": 9.17, "PBE0-D3(BJ)": 9.08, "r²SCAN-D4": 9.0, "B2GP-PLYP-D3(BJ)": 9.12, "CCSD(T)": 9.21}], "agreement": {"margin": 0.05, "all methods": {"on_each_member's_sign": {"agree": 3, "disagree": 0}, "on_each_pair's_order": {"agree": 3, "disagree": 0}}, "PBE0-D3(BJ) against ωB97M-V": {"on_each_member's_sign": {"agree": 3, "disagree": 0}, "on_each_pair's_order": {"agree": 3, "disagree": 0}, "mean_difference": -0.07, "mean_absolute_difference_as_percent_of_the_mean_size": 0.8, "mean_absolute_difference_in_changes_between_members_as_percent_of_their_mean_size": 5.4}, "r²SCAN-D4 against ωB97M-V": {"on_each_member's_sign": {"agree": 3, "disagree": 0}, "on_each_pair's_order": {"agree": 3, "disagree": 0}, "mean_difference": -0.137, "mean_absolute_difference_as_percent_of_the_mean_size": 1.6, "mean_absolute_difference_in_changes_between_members_as_percent_of_their_mean_size": 8.1}, "B2GP-PLYP-D3(BJ) against ωB97M-V": {"on_each_member's_sign": {"agree": 3, "disagree": 0}, "on_each_pair's_order": {"agree": 3, "disagree": 0}, "mean_difference": -0.0633, "mean_absolute_difference_as_percent_of_the_mean_size": 0.7, "mean_absolute_difference_in_changes_between_members_as_percent_of_their_mean_size": 6.8}, "CCSD(T) against ωB97M-V": {"on_each_member's_sign": {"agree": 3, "disagree": 0}, "on_each_pair's_order": {"agree": 3, "disagree": 0}, "mean_difference": 0.01, "mean_absolute_difference_as_percent_of_the_mean_size": 0.3, "mean_absolute_difference_in_changes_between_members_as_percent_of_their_mean_size": 4.7}}}, {"quantity": "the threshold at 0 K of dissociative attachment, with the electron on what remains, in eV", "methods_and_checks": ["A threshold is the least energy that an electron has to bring for the parts at rest, with no barrier or resonance calculated, and a negative one means that the step gives out energy. Single points in PySCF, in a triple-zeta basis with diffuse functions (quadruple zeta for CCSD(T)), on ωB97X-D3(BJ) structures, with a shared spin–orbit shift and, unless the value is vertical, zero-point energy. A member may never have been made. Each ion has the lowest form that any start reached. Other isomers weren't searched for, and may lie lower. Thresholds of attachment aren't checked against measurements."], "members": [{"member": "e⁻ + InEt → In⁻ + C2H5", "note": "One determinant may give only part of the spin–orbit lowering of the free In⁻, so thresholds that produce it may be too high.", "ωB97M-V": 1.69, "PBE0-D3(BJ)": 1.48, "r²SCAN-D4": 1.27, "B2GP-PLYP-D3(BJ)": 1.7, "CCSD(T)": 1.65}, {"member": "e⁻ + InHEt → InH⁻ + C2H5", "ωB97M-V": 0.66, "PBE0-D3(BJ)": 0.55, "r²SCAN-D4": 0.43, "B2GP-PLYP-D3(BJ)": 0.63, "CCSD(T)": 0.58}, {"member": "e⁻ + InH2Et → InH2⁻ + C2H5", "ωB97M-V": 1.15, "PBE0-D3(BJ)": 1.06, "r²SCAN-D4": 0.9, "B2GP-PLYP-D3(BJ)": 1.15, "CCSD(T)": 1.12}], "agreement": {"margin": 0.05, "all methods": {"on_each_member's_sign": {"agree": 3, "disagree": 0}, "on_each_pair's_order": {"agree": 3, "disagree": 0}}, "PBE0-D3(BJ) against ωB97M-V": {"on_each_member's_sign": {"agree": 3, "disagree": 0}, "on_each_pair's_order": {"agree": 3, "disagree": 0}, "mean_difference": -0.137, "mean_absolute_difference_as_percent_of_the_mean_size": 11.7, "mean_absolute_difference_in_changes_between_members_as_percent_of_their_mean_size": 11.7}, "r²SCAN-D4 against ωB97M-V": {"on_each_member's_sign": {"agree": 3, "disagree": 0}, "on_each_pair's_order": {"agree": 3, "disagree": 0}, "mean_difference": -0.3, "mean_absolute_difference_as_percent_of_the_mean_size": 25.7, "mean_absolute_difference_in_changes_between_members_as_percent_of_their_mean_size": 18.4}, "B2GP-PLYP-D3(BJ) against ωB97M-V": {"on_each_member's_sign": {"agree": 3, "disagree": 0}, "on_each_pair's_order": {"agree": 3, "disagree": 0}, "mean_difference": -0.00667, "mean_absolute_difference_as_percent_of_the_mean_size": 1.1, "mean_absolute_difference_in_changes_between_members_as_percent_of_their_mean_size": 3.9}, "CCSD(T) against ωB97M-V": {"on_each_member's_sign": {"agree": 3, "disagree": 0}, "on_each_pair's_order": {"agree": 3, "disagree": 0}, "mean_difference": -0.05, "mean_absolute_difference_as_percent_of_the_mean_size": 4.3, "mean_absolute_difference_in_changes_between_members_as_percent_of_their_mean_size": 4.9}}}]}